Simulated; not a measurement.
{"formula": "RbMnPuO6", "space_group": "P312", "property": "magnetic ground state among collinear orders", "method": {"name": "r²SCAN+U (U = 1.7 eV on Mn and 1 eV on Pu)", "program": "dft", "known_error": "On oxides and halides with a U in our tests, it told rightly whether a magnet has a net moment or is an antiferromagnet in 158 of 184, missed measured ordered moments by 0.3 μB on average, and gave an order to 10 of 11 that really have none."}, "notes": ["The moments are spins alone, and a site's is that within a sphere whose radius is about 0.4 of its atom's shortest bond.", "The values with spin–orbit coupling rest on a further run, with no atom moved and the spins started along c. All the others leave it out. A small change in an actinide's spin doesn't show that the coupling matters little.", "The moments on plutonium are the spins alone, without the orbital moment, which opposes the spin and is usually as large or larger. The real moments on plutonium, and their order, may be quite different, or they may vanish.", "In our tests on oxides, the gap in r²SCAN with a U missed measured ones by 0.5 eV on average, and was about as often too wide as too narrow.", "With spin–orbit coupling a gap in r²SCAN+U is usually too narrow, so it needn't be nearer the real one than the gap without."], "caution": "Some of these results are doubtful; see the notes after them.", "structure": {"cell": {"a": 5.195, "c": 6.359}, "sites": [["Rb", "1a", 0, 0, 0], ["Mn", "1d", "1/3", "2/3", 0.5], ["Pu", "1f", "2/3", "1/3", 0.5], ["O", "6l", 0.0138, 0.379, 0.6667]], "relaxed_in": "r²SCAN+U (U = 1.7 eV on Mn and 1 eV on Pu)", "starting_structure": "a calculated one from the Alexandria database"}, "values": {"magnetic_order": "ferromagnetic", "kind_of_order_is_decided_in_this_method": false, "net_moment_μB_per_formula_unit": 4.0, "magnetisation_T": 0.31, "site_moments_μB": {"Mn": 2.58, "Pu": 1.39, "O": -0.1}, "with_spin_orbit": {"sizes_of_spin_moments_μB": {"Mn": 2.58, "Pu": 1.24}, "net_spin_moment_μB_per_formula_unit": 3.95}, "without_it_on_the_same_k_points": {"sizes_of_spin_moments_μB": {"Mn": 2.58, "Pu": 1.39}, "net_spin_moment_μB_per_formula_unit": 4.0}, "list_of_orders": [{"order": "parallel spins", "energy_meV_per_magnetic_atom": 0}, {"order": "spins opposed in none of the Mn–Pu pairs at 3.00 Å, none at 6.00 Å and all of the Mn–Mn pairs at 6.36 Å", "energy_meV_per_magnetic_atom": 0.0}, {"order": "spins opposed in 1/3 of the Mn–Pu pairs at 3.00 Å, 2/3 at 6.00 Å and none of the Mn–Mn pairs at 6.36 Å", "energy_meV_per_magnetic_atom": 15.5}, {"order": "spins opposed in all of the Mn–Pu pairs at 3.00 Å, all at 6.00 Å and all of the Mn–Mn pairs at 6.36 Å", "energy_meV_per_magnetic_atom": 44}, {"order": "Mn opposed to Pu (spins opposed in all of the Mn–Pu pairs at 3.00 Å, all at 6.00 Å and none of the Mn–Mn pairs at 6.36 Å)", "energy_meV_per_magnetic_atom": 44}]}, "ground_state": {"method": "r²SCAN+U", "program": "dft", "energy_above_hull_meV_per_atom": 126}, "notes_on_the_results": {"notes": ["By their coarse meshes of k-points, the list's energies can be several meV off.", "The magnetic order is undecided, since the lowest states are too close to rank with confidence. One of them has opposed spins and no net moment, and the values are for another.", "This is the lowest state found from ten collinear starts. The list's distances and energies, per Mn or Pu atom, are from rougher runs with fewer k-points, on the structure relaxed from parallel spins. With the full k-points, and relaxed only where that promised a gain, the best other state lies within 0.1 meV per Mn or Pu atom of it. The list leaves out further states, from +15.5 up.", "The electrons with a U may settle in several states, and this is the lowest that a search found in this cell."]}}